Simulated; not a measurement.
{"series": "Permittivity and gap: a (hkl) superlattice of anatase TiO₂ and SiO₂, with 2 and 2 planes of cations in turn, stress-free", "what_changes": "the layers' plane", "about": "These values are gathered from the members' own records, and the series may have further members that aren't given here. A pair of members is compared in the methods that have both. The methods disagree on it if two put it in opposite orders, each by more than any stated margin, and it's otherwise too close to tell if one is within that margin. Signs are counted likewise. A percentage is null where the mean size is within the margin. Agreement between methods doesn't show that they're right.", "quantities": [{"quantity": "1000 over the static permittivity normal to the layers", "methods_and_checks": ["DFT in VASP at 0 K, in small ordered cells, from structures that the learned potential PET-MAD proposed. Each functional has its own relaxations. A ferroelectric cell's permittivity is that of one frozen domain. So a dopant or strain that makes it more polar can lower it here, and yet raise it at room temperature, by bringing the Curie point nearer. No such permittivity has a check against measurements. Of the checks against measurements that bear on such cells, r²SCAN+rVV10 passed 1 and missed 2, as the members' records say. None was of a superlattice."], "members": [{"member": "(001)", "r²SCAN+rVV10": 94.3, "PBEsol": 92.6, "LDA": 94.6}, {"member": "(100)", "r²SCAN+rVV10": 85.5, "PBEsol": 82.2, "LDA": 85.3}], "agreement": {"margin": 0.8, "all methods": {"on_each_member's_sign": {"agree": 2, "disagree": 0}, "on_each_pair's_order": {"agree": 1, "disagree": 0}}, "PBEsol against r²SCAN+rVV10": {"on_each_member's_sign": {"agree": 2, "disagree": 0}, "on_each_pair's_order": {"agree": 1, "disagree": 0}, "mean_difference": -2.5, "mean_absolute_difference_as_percent_of_the_mean_size": 2.8, "mean_absolute_difference_in_changes_between_members_as_percent_of_their_mean_size": 18.2}, "LDA against r²SCAN+rVV10": {"on_each_member's_sign": {"agree": 2, "disagree": 0}, "on_each_pair's_order": {"agree": 1, "disagree": 0}, "mean_difference": 0.05, "mean_absolute_difference_as_percent_of_the_mean_size": 0.3, "mean_absolute_difference_in_changes_between_members_as_percent_of_their_mean_size": 5.7}}}, {"quantity": "1000 over the mean static permittivity", "methods_and_checks": ["DFT in VASP at 0 K, in small ordered cells, from structures that the learned potential PET-MAD proposed. Each functional has its own relaxations. A ferroelectric cell's permittivity is that of one frozen domain. So a dopant or strain that makes it more polar can lower it here, and yet raise it at room temperature, by bringing the Curie point nearer. No such permittivity has a check against measurements. Of the checks against measurements that bear on such cells, r²SCAN+rVV10 passed 1 and missed 2, as the members' records say. None was of a superlattice."], "members": [{"member": "(001)", "r²SCAN+rVV10": 70.3, "PBEsol": 69.0, "LDA": 73.1}, {"member": "(100)", "r²SCAN+rVV10": 60.2, "PBEsol": 60.1, "LDA": 63.1}], "agreement": {"margin": 0.6, "all methods": {"on_each_member's_sign": {"agree": 2, "disagree": 0}, "on_each_pair's_order": {"agree": 1, "disagree": 0}}, "PBEsol against r²SCAN+rVV10": {"on_each_member's_sign": {"agree": 2, "disagree": 0}, "on_each_pair's_order": {"agree": 1, "disagree": 0}, "mean_difference": -0.7, "mean_absolute_difference_as_percent_of_the_mean_size": 1.1, "mean_absolute_difference_in_changes_between_members_as_percent_of_their_mean_size": 11.9}, "LDA against r²SCAN+rVV10": {"on_each_member's_sign": {"agree": 2, "disagree": 0}, "on_each_pair's_order": {"agree": 1, "disagree": 0}, "mean_difference": 2.85, "mean_absolute_difference_as_percent_of_the_mean_size": 4.4, "mean_absolute_difference_in_changes_between_members_as_percent_of_their_mean_size": 1.0}}}, {"quantity": "the permittivity between fields of ±1 MV/cm normal to the layers", "methods_and_checks": ["DFT in VASP at 0 K, in small ordered cells, from structures that the learned potential PET-MAD proposed. Each functional has its own relaxations. Of the checks against measurements that bear on such cells, r²SCAN+rVV10 passed none and missed 1, as the members' records say. None was of a superlattice."], "members": [{"member": "(001)", "r²SCAN+rVV10": 10.6, "PBEsol": 10.8, "LDA": 10.6}, {"member": "(100)", "r²SCAN+rVV10": 11.8, "PBEsol": 12.2, "LDA": 11.7}], "agreement": {"margin": 0.4, "all methods": {"on_each_member's_sign": {"agree": 2, "disagree": 0}, "on_each_pair's_order": {"agree": 1, "disagree": 0}}, "PBEsol against r²SCAN+rVV10": {"on_each_member's_sign": {"agree": 2, "disagree": 0}, "on_each_pair's_order": {"agree": 1, "disagree": 0}, "mean_difference": 0.3, "mean_absolute_difference_as_percent_of_the_mean_size": 2.7, "mean_absolute_difference_in_changes_between_members_as_percent_of_their_mean_size": 16.7}, "LDA against r²SCAN+rVV10": {"on_each_member's_sign": {"agree": 2, "disagree": 0}, "on_each_pair's_order": {"agree": 1, "disagree": 0}, "mean_difference": -0.05, "mean_absolute_difference_as_percent_of_the_mean_size": 0.4, "mean_absolute_difference_in_changes_between_members_as_percent_of_their_mean_size": 8.3}}}, {"quantity": "the gap, in eV", "methods_and_checks": ["DFT in VASP at 0 K, in small ordered cells, from structures that the learned potential PET-MAD proposed. Each functional has its own relaxations, but for the hybrids and any G₀W₀, which are on the r²SCAN+rVV10 structures. Of the checks against measurements that bear on such cells, HSE06 passed 1 and missed none, as the members' records say. None was of a superlattice."], "members": [{"member": "(001)", "r²SCAN+rVV10": 2.59, "PBEsol": 2.22, "LDA": 2.19, "HSE06": 3.84, "dielectric-dependent hybrid": 4.15}, {"member": "(100)", "r²SCAN+rVV10": 3.35, "PBEsol": 2.95, "LDA": 2.98, "HSE06": 4.6, "dielectric-dependent hybrid": 5.03}], "agreement": {"margin": 0.02, "all methods": {"on_each_member's_sign": {"agree": 2, "disagree": 0}, "on_each_pair's_order": {"agree": 1, "disagree": 0}}, "PBEsol against r²SCAN+rVV10": {"on_each_member's_sign": {"agree": 2, "disagree": 0}, "on_each_pair's_order": {"agree": 1, "disagree": 0}, "mean_difference": -0.385, "mean_absolute_difference_as_percent_of_the_mean_size": 13.0, "mean_absolute_difference_in_changes_between_members_as_percent_of_their_mean_size": 3.9}, "LDA against r²SCAN+rVV10": {"on_each_member's_sign": {"agree": 2, "disagree": 0}, "on_each_pair's_order": {"agree": 1, "disagree": 0}, "mean_difference": -0.385, "mean_absolute_difference_as_percent_of_the_mean_size": 13.0, "mean_absolute_difference_in_changes_between_members_as_percent_of_their_mean_size": 3.9}, "HSE06 against r²SCAN+rVV10": {"on_each_member's_sign": {"agree": 2, "disagree": 0}, "on_each_pair's_order": {"agree": 1, "disagree": 0}, "mean_difference": 1.25, "mean_absolute_difference_as_percent_of_the_mean_size": 42.1, "mean_absolute_difference_in_changes_between_members_as_percent_of_their_mean_size": 0.0}, "dielectric-dependent hybrid against r²SCAN+rVV10": {"on_each_member's_sign": {"agree": 2, "disagree": 0}, "on_each_pair's_order": {"agree": 1, "disagree": 0}, "mean_difference": 1.62, "mean_absolute_difference_as_percent_of_the_mean_size": 54.5, "mean_absolute_difference_in_changes_between_members_as_percent_of_their_mean_size": 15.8}}}]}